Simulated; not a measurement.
{"material": "amorphous Sb₂₃Ge₉In₅Se₆₃", "family": "infrared chalcogenide glasses", "design": {"base": "Se", "second": "In", "second_percent": 5, "third": "Sb", "third_percent": 23, "fourth": "Ge", "fourth_percent": 9}, "nominal_atomic_percent": {"Ge": 9.0, "In": 5.0, "Sb": 23.0, "Se": 63.0}, "method": "One cell of this glass, which learned potentials quenched from the melt and DFT then relaxed. One cell's values scatter about the glass's. The melts were cooled under a load, which was chosen to bring six trial glasses near their measured densities. So fast a quench leaves more disorder than a real glass has, and the composition may really crystallise or unmix. VASP then calculated the cells in r²SCAN+rVV10 at one k-point, without spin. A cell counts as relaxed if no force is over 0.15 eV/Å. A learned potential proposes how the ions follow a strain or a field, and directions in which it slides are pinned. That can leave one cell's modulus a fifth too high. The moduli are Voigt's averages, an upper bound. Neighbours are counted within 0.4 Å of the sum of their covalent radii but not across four-membered rings, and their means are over the atoms. The mean bond length averages each kind of bond's median. The formation energy is from the elements' crystals and molecules, whose runs had their own cutoff and k-meshes, with no correction. The electrons' responses are plain r²SCAN's. The spectrum is of independent electrons on a finer mesh, with the empty bands raised by HSE06's shift. Tauc's line is fitted where α is 100,000 to 400,000 per cm. The index is at 1550 nm, from that spectrum alone. The index leaves out the defects' absorption, below the Tauc gap or under 0.25 eV in r²SCAN. A nearly gapless cell's index can be a fifth from the others'.", "check_against_measurements": {"summary": "Against measurements on chalcogenide films and glasses, this method's mean error, and its root-mean-square error in a change, were: density 3% low and 4% (32 cases, and 1 with no value); Young's modulus 14% low and 20% (32 cases); index 7% high and 11% (18 cases); dielectric constant κ 4% high and 24% (8 cases, and 2 with no value); Tauc gap 22% low and 29% (27 cases). Over amorphous materials of all sorts, they were 1% high and 2% for 50 bond lengths, and 1% high and 13% for 53 coordination numbers. Between like materials the Tauc gap did no better than predicting no change. There were too few cases to judge dielectric constant κ. No formation energy or thermal conductivity was compared.", "properties": {"density": {"bar": "met", "least_change_taken_as_resolved": "10%"}, "Young's modulus": {"bar": "missed, with an error in a change of 20%, against a bar of 13% and 44% for predicting no change", "least_change_taken_as_resolved": "22%"}, "refractive index": {"bar": "missed, with an error in a change of 11%, against a bar of 3.5% and 22% for predicting no change", "least_change_taken_as_resolved": "13%"}, "mean bond length": {"bar": "missed, with an error in a change of 2.7% among films, against a bar of 2% and 22% for predicting no change", "least_change_taken_as_resolved": "4%"}, "mean coordination number": {"bar": "missed, with an error in a change of 13% (15% among films), against a bar of 10% and 69% for predicting no change", "least_change_taken_as_resolved": "17%"}}, "failed": {"Tauc gap, between like materials": "an error in a change of 29%, against a bar of 9% and 24% for predicting no change"}}, "atoms_in_the_cell": {"Ge": 9, "In": 5, "Sb": 23, "Se": 63}, "density_g_per_cm3": 4.877, "youngs_modulus_gpa": 16.587, "mean_coordination": 2.68, "mean_bond_length_angstrom": 2.563, "formation_energy_ev_per_atom": -0.236, "static_dielectric_constant": 16.562, "refractive_index": 2.866, "tauc_gap_ev": 1.531, "bulk_modulus_gpa": 15.016, "shear_modulus_gpa": 6.302, "electronic_dielectric_constant": 8.281, "hse06_gap_between_levels_at_gamma_ev": 0.71, "failures": [], "structure_from_the_learned_potential": {"cubic_cell_side_angstrom": 14.485, "positions_angstrom": {"Ge": [[8.489, 9.814, 3.295], [12.442, 3.497, 0.315], [1.208, 6.364, 5.554], [12.94, 2.427, 8.373], [5.749, 2.035, 0.132], [3.858, 3.986, 5.603], [5.648, 0.366, 11.452], [13.786, 11.376, 9.044], [8.514, 6.681, 10.528]], "In": [[13.892, 0.071, 11.019], [1.055, 8.57, 3.008], [3.559, 9.48, 14.457], [4.897, 4.303, 2.263], [2.971, 11.964, 3.888]], "Sb": [[6.18, 5.236, 13.133], [8.605, 4.425, 7.996], [4.911, 8.818, 8.066], [9.184, 13.052, 1.319], [0.484, 4.148, 11.654], [0.098, 0.938, 4.856], [10.749, 1.217, 13.04], [2.218, 7.564, 11.442], [3.082, 1.775, 9.56], [8.12, 12.8, 5.41], [7.503, 0.489, 8.448], [8.113, 6.437, 2.889], [13.699, 9.18, 6.584], [4.965, 12.255, 7.264], [4.45, 0.721, 4.633], [4.568, 10.83, 11.369], [11.886, 11.209, 13.646], [12.013, 6.712, 4.472], [11.258, 2.235, 4.529], [1.387, 13.293, 1.024], [0.128, 6.458, 0.121], [8.808, 9.197, 13.206], [11.61, 8.743, 10.062]], "Se": [[12.174, 14.381, 4.895], [6.862, 10.462, 8.125], [9.485, 11.799, 12.851], [3.899, 3.541, 14.432], [14.32, 0.746, 1.874], [7.304, 11.351, 1.957], [5.017, 10.924, 5.065], [3.952, 13.846, 10.103], [2.383, 5.01, 7.111], [13.879, 11.806, 6.718], [3.25, 6.983, 13.753], [2.751, 13.792, 6.044], [5.176, 2.435, 6.756], [1.492, 1.584, 11.677], [13.74, 4.45, 9.373], [0.238, 2.676, 0.576], [9.841, 10.931, 4.869], [11.35, 8.61, 13.249], [13.528, 6.141, 6.527], [6.69, 5.838, 9.327], [3.71, 13.818, 2.131], [11.306, 11.61, 1.721], [0.441, 12.091, 3.125], [5.832, 10.51, 13.61], [4.987, 8.295, 10.674], [12.791, 14.148, 13.35], [8.673, 2.469, 9.642], [2.805, 2.645, 3.899], [8.713, 9.071, 10.515], [14.377, 9.077, 9.369], [13.588, 3.254, 4.109], [9.769, 8.258, 1.999], [7.674, 13.824, 10.777], [5.361, 14.337, 13.771], [12.909, 9.095, 3.937], [10.365, 5.633, 9.501], [0.863, 12.65, 10.172], [5.172, 2.619, 10.897], [10.834, 9.291, 7.491], [7.526, 3.041, 13.419], [1.821, 8.664, 5.752], [3.461, 9.51, 2.515], [11.572, 11.372, 9.958], [4.979, 5.675, 4.439], [6.164, 6.467, 1.04], [8.687, 6.175, 12.827], [2.243, 10.614, 12.533], [0.303, 1.277, 7.499], [11.916, 3.466, 12.478], [12.186, 5.724, 1.007], [11.253, 3.346, 6.932], [6.88, 8.296, 4.185], [2.747, 5.044, 10.706], [1.204, 5.91, 3.253], [8.935, 14.436, 3.592], [10.769, 2.042, 1.118], [14.43, 8.941, 0.651], [6.461, 2.21, 2.369], [14.032, 6.883, 12.099], [11.815, 0.893, 9.778], [9.545, 13.796, 7.366], [3.136, 10.731, 8.352], [10.162, 7.425, 6.19]]}}, "structure_relaxed_by_dft": {"cubic_cell_side_angstrom": 14.527, "positions_angstrom": {"Ge": [[8.449, 9.957, 3.242], [12.479, 3.397, 0.284], [1.233, 6.508, 5.494], [13.005, 2.445, 8.462], [5.8, 2.021, 0.107], [3.881, 4.087, 5.625], [5.672, 0.358, 11.464], [13.836, 11.302, 9.132], [8.525, 6.645, 10.539]], "In": [[13.91, 0.042, 11.028], [1.16, 8.853, 2.933], [3.76, 9.527, 14.432], [4.929, 4.276, 2.29], [3.126, 12.011, 3.979]], "Sb": [[6.081, 5.232, 13.151], [8.647, 4.422, 7.962], [4.886, 8.759, 8.063], [9.18, 13.2, 1.301], [0.488, 4.129, 11.781], [0.208, 0.991, 4.934], [10.658, 1.188, 13.063], [2.192, 7.575, 11.509], [3.08, 1.747, 9.568], [8.105, 12.942, 5.296], [7.475, 0.484, 8.406], [8.248, 6.536, 2.658], [13.588, 9.136, 6.643], [5.115, 12.228, 7.347], [4.489, 0.774, 4.723], [4.631, 10.863, 11.279], [11.917, 11.38, 13.647], [11.959, 6.642, 4.473], [11.412, 2.313, 4.577], [1.313, 13.225, 1.175], [0.045, 6.506, 0.224], [8.789, 9.253, 13.254], [11.584, 8.662, 10.466]], "Se": [[12.301, 14.49, 4.912], [6.884, 10.352, 8.194], [9.478, 11.863, 12.923], [3.929, 3.534, 14.469], [14.24, 0.653, 1.949], [7.231, 11.58, 2.039], [5.078, 10.817, 5.182], [3.988, 13.873, 10.099], [2.375, 5.174, 7.092], [13.656, 11.728, 6.79], [3.196, 7.038, 13.84], [2.849, 13.831, 6.117], [5.154, 2.506, 6.811], [1.483, 1.555, 11.693], [13.808, 4.448, 9.482], [0.219, 2.525, 0.583], [9.749, 10.969, 4.93], [11.374, 8.605, 13.205], [13.568, 6.298, 6.547], [6.725, 5.878, 9.259], [3.641, 13.899, 2.177], [11.315, 11.739, 1.682], [0.536, 11.902, 3.306], [5.982, 10.609, 13.512], [4.97, 8.293, 10.685], [12.727, 14.145, 13.363], [8.657, 2.45, 9.59], [2.852, 2.71, 3.927], [8.864, 9.063, 10.504], [0.044, 9.015, 9.15], [13.776, 3.321, 4.183], [9.751, 8.529, 1.796], [7.683, 13.86, 10.739], [5.476, 14.34, 13.793], [12.763, 9.042, 4.094], [10.375, 5.554, 9.571], [0.867, 12.666, 10.142], [5.154, 2.609, 10.932], [10.968, 9.092, 7.471], [7.534, 3.103, 13.435], [1.638, 8.878, 5.724], [3.63, 9.591, 2.461], [11.686, 11.281, 10.183], [5.023, 5.738, 4.43], [6.163, 6.489, 1.007], [8.603, 6.232, 12.853], [2.354, 10.676, 12.556], [0.342, 1.323, 7.582], [11.931, 3.365, 12.484], [12.169, 5.633, 0.994], [11.395, 3.443, 6.992], [6.996, 8.278, 4.1], [2.729, 5.049, 10.823], [1.268, 6.109, 3.213], [9.108, 0.029, 3.56], [10.77, 1.989, 1.096], [14.215, 8.972, 0.781], [6.505, 2.176, 2.358], [14.088, 6.886, 12.207], [11.827, 0.854, 9.769], [9.518, 13.879, 7.293], [3.198, 10.772, 8.409], [10.123, 7.276, 6.245]]}}, "run_times": ["melt and quench on a learned NEP in LAMMPS, and an anneal on PET-MAD-S 1.6, 6 runs (100 atoms): 1,105 to 1,204 s each on 4 vCPUs (AMD EPYC).", "r²SCAN+rVV10 relaxation in VASP, 6 runs (100 atoms): 824 to 1,735 s each on 16 vCPUs (AMD EPYC).", "r²SCAN response to a field in VASP, with no result: 100 s on 16 vCPUs (Intel Xeon).", "r²SCAN+rVV10 elastic constants in VASP, 6 runs (100 atoms): 727 to 1,168 s each on 16 vCPUs (AMD EPYC, Intel Xeon).", "HSE06 levels in VASP, 4 runs (100 atoms): 175 to 260 s each on 16 vCPUs (AMD EPYC).", "r²SCAN optical spectrum in VASP, 4 runs (100 atoms): 334 to 830 s each on 16 vCPUs (AMD EPYC, Intel Xeon).", "r²SCAN response to a field in VASP, 3 runs (100 atoms): 2,503 to 3,694 s each on 16 vCPUs (AMD EPYC, Intel Xeon).", "r²SCAN+rVV10 force constants in VASP, 3 runs (100 atoms): 423 to 725 s each on 16 vCPUs (AMD EPYC, Intel Xeon)."]}